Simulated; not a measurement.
{"series": "Mo through openings in monolayer 1T-HfSe₂", "what_changes": "the opening", "about": "These values are gathered from the members' own records, and the series may have further members that aren't given here. A pair of members is compared in the methods that have both. The methods disagree on it if two put it in opposite orders, each by more than any stated margin, and it's otherwise too close to tell if one is within that margin. Signs are counted likewise. A percentage is null where the mean size is within the margin. Agreement between methods doesn't show that they're right.", "quantities": [{"quantity": "the barrier for one neutral atom to pass through, from where it lands on the upper face (0 where it falls into the opening; a low one can hide a deep trap, as it leaves out the energy to get away), in eV"}, {"quantity": "the atom's binding energy in the deepest minimum that was found at the opening with the sheet's atoms in their places, from the free atom (positive where it binds), in eV", "methods_and_checks": ["Plane-wave PAW DFT in our DFT code, on a neutral, free-standing sheet. r²SCAN+rVV10 (in TaS₂ and NbS₂, rev-vdW-DF2) relaxed the minima and paths, which the learned potential PET-MAD-S 1.6 proposed, and the other functionals are single points at its structures. The barriers are unchecked, as we found no measured one for a metal's passage through a known opening. Against related measurements, mostly on supported sheets or bulk crystals, r²SCAN+rVV10 missed two of our marks. Taking a top under the free atom's energy plus 0.3 eV as passable, it gave 4 of 5 reported outcomes (3 of them inferred with DFT's help), but not the only one that was blocked, Au at bilayer silica. For K on graphene it gave a binding 46% (0.46 eV) stronger, and a height just over 7% lower, than those on graphite, against marks of 25% and 7%. It met our marks on 6 bond lengths in graphene's holes (1.2% off on average; 4 are EXAFS fits of N-doped carbon powders) and on adatoms' sites and magnetism (5 of 6 right, but not Co's site). The search can miss a lower path or minimum. A second one, with other random starts and twice the effort, moved 5 of 58 random cases' barriers by over 0.1 eV: one down by 0.4 eV (53%), and four up by 8 to 14%. Another learned potential led DFT to a barrier over 0.1 eV lower in 2 of 27 (by 4 to 5%), and to such a deeper minimum in 1 of 28 (by 7% of its binding). Cells about twice as large moved 10 barriers by 0.05 eV on average (1.5% of their mean, but 45% of the smallest), and their binding energies by up to 7%, though the cases that depend most on the k-mesh weren't among them. In 4 cases VASP, on the same structures, differed by up to 0.02 eV in the barrier (at most 8%) and up to 0.13 eV in the binding energy (29% of that one)."], "members": [{"member": "no defect", "note": "The finer k-mesh moved r²SCAN+rVV10's binding energy from 3.27 to 2.73 eV, so it probably depends on the cell's size too.", "r²SCAN+rVV10": 2.73, "HSE06+rVV10": 2.75, "rev-vdW-DF2": 3.89, "RPBE": 2.84}, {"member": "one Se vacancy in the upper face", "r²SCAN+rVV10": 3.26, "HSE06+rVV10": 3.34, "rev-vdW-DF2": 4.03, "RPBE": 3.05}, {"member": "two Se vacancies, one in each face and as close as they can be", "note": "The finer k-mesh moved r²SCAN+rVV10's barrier from 1.19 to 0.96 eV, so it probably depends on the cell's size too. ", "r²SCAN+rVV10": 3.87, "HSE06+rVV10": 3.93, "rev-vdW-DF2": 4.4, "RPBE": 3.44}], "agreement": {"margin": 0.1, "all methods": {"on_each_member's_sign": {"agree": 3, "disagree": 0}, "on_each_pair's_order": {"agree": 3, "disagree": 0}}, "HSE06+rVV10 against r²SCAN+rVV10": {"on_each_member's_sign": {"agree": 3, "disagree": 0}, "on_each_pair's_order": {"agree": 3, "disagree": 0}, "mean_difference": 0.0533, "mean_absolute_difference_as_percent_of_the_mean_size": 1.6, "mean_absolute_difference_in_changes_between_members_as_percent_of_their_mean_size": 5.3}, "rev-vdW-DF2 against r²SCAN+rVV10": {"on_each_member's_sign": {"agree": 3, "disagree": 0}, "on_each_pair's_order": {"agree": 3, "disagree": 0}, "mean_difference": 0.82, "mean_absolute_difference_as_percent_of_the_mean_size": 24.9, "mean_absolute_difference_in_changes_between_members_as_percent_of_their_mean_size": 55.3}, "RPBE against r²SCAN+rVV10": {"on_each_member's_sign": {"agree": 3, "disagree": 0}, "on_each_pair's_order": {"agree": 3, "disagree": 0}, "mean_difference": -0.177, "mean_absolute_difference_as_percent_of_the_mean_size": 7.6, "mean_absolute_difference_in_changes_between_members_as_percent_of_their_mean_size": 47.4}}}]}